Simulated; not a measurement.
{"formula": "Ni3Cu", "space_group": "P-6m2", "property": "surface energy and work function", "of": {"face": "(1 0 -1 1)", "terminations": ["Ni, with Cu at 0.16 Å beneath it as cut", "Ni, with Ni at 0.18 Å and Cu at 1.03 Å beneath it as cut"]}, "method": {"name": "r²SCAN on a slab", "program": "dft", "known_error": "In our r²SCAN tests on four faces of Fe and Ni, work functions were 0.25 to 1.0 eV too low, and Fe's mean surface energy matched measurement; other magnets' are untested."}, "notes": ["The slab was started in the crystal's magnetic order, and no other was tried at the face.", "The surface stress is rough: in our test on one face of a metal, it went from 0.8 to 1.9 N/m with the mesh and the thickness.", "The moments are sizes, for each element's outermost atoms, however deep those lie. Each is within a sphere whose radius is about 0.4 of its atom's shortest bond, so a change in that bond at the face changes the value by that alone.", "The cut breaks 38.4 Ni–Ni (2.46 to 2.47 Å), 14.4 Ni–Cu (2.52 Å) and 9.6 Cu–Cu (2.47 Å) bonds per nm², for the two new faces together.", "The slab's two sides differ, so its energy and stress are their means, and any pair of numbers is in the order of the terminations.", "The slab is bare and stoichiometric. A learned potential (PET-OMat) chose its cut and starting positions, from which r²SCAN relaxed it, with its middle held. A reconstruction may have been missed, and no other thickness was tried.", "The remaining notes are on the crystal's structure and ground state.", "r²SCAN can give a metal moments that are too large, or that the real one lacks, and can choose the wrong order."], "caution": "The crystal's structure or ground state is in some doubt; see the notes after the results.", "values": {"mean_surface_energy_J_per_m2": 2.12, "work_function_eV": [4.72, 4.67], "mean_tensile_surface_stress_averaged_over_directions_N_per_m": 1.8, "outer_atoms_move_out_from_slab_middle_A": [{"Ni": -0.11}, {"Ni": -0.16}], "moment_within_spheres_of_topmost_atoms_μB": [{"Ni": 0.83}, {"Ni": 0.89}], "their_moment_within_spheres_in_the_crystal_μB": [{"Ni": 0.72}, {"Ni": 0.81}]}, "structure": {"cell": {"a": 2.468, "c": 8.165}, "sites": [["Ni", "1a", 0, 0, 0], ["Ni", "2h", "1/3", "2/3", 0.2452], ["Cu", "1b", 0, 0, 0.5]], "relaxed_in": "r²SCAN", "starting_structure": "a calculated one from the Alexandria database", "slab": {"atoms": 40, "thickness_A": 10.3, "surface_cell": {"a": 2.47, "b": 16.88, "gamma": 90.0}}}, "ground_state": {"method": "r²SCAN", "program": "dft", "energy_above_hull_meV_per_atom": 48, "magnetic_order": "antiferromagnetic", "kind_of_order_is_decided_in_this_method": false}, "notes_on_the_results": {"notes": ["Another cut of this face gives 2.2 J/m², as the mean of its two sides.", "The remaining notes are on the crystal's structure and ground state.", "Another structure of this formula, one from Alexandria in space group R-3m, lies 22 meV per atom below the crystal.", "The magnetic order is undecided, since the lowest states are too close to rank with confidence."]}, "run_times": {"this_property": ["The learned potential PET-OMat, first guess at the structure, which DFT may not use (8 atoms): 8 s on 4 vCPUs (AMD EPYC).", "The learned potential PET-OMat, screening and relaxations of candidate slabs, 3 runs (at most 96 atoms): from 34 s (1 face) to 1.9 min (13 faces) on 16 vCPUs (AMD EPYC), summing to 3.4 min.", "r²SCAN relaxation in a fixed cell, 4 runs (spin-polarised, cell with vacuum, 4 steps): from 23 s (8 atoms, 225 k-points) to 4.4 min (40 atoms, 45 k-points) on 16 vCPUs, summing to 11 min.", "r²SCAN single point, 2 runs (8 atoms, spin-polarised): 69 s (1,936 k-points) and 2.5 min (484 k-points, cell with vacuum) on 4 vCPUs.", "r²SCAN single point, 5 runs (spin-polarised): from 95 s (8 atoms, 2,728 k-points) to 6.2 min (40 atoms, 88 k-points, cell with vacuum) on 16 vCPUs (AMD EPYC), summing to 19 min.", "Together these used 9.1 vCPU-hours.", "These runs were for 4 cuts of its faces together."]}}